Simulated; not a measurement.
{"formula": "La2YMgFe", "space_group": "P4/mmm", "property": "magnetocrystalline anisotropy and orbital moments", "method": {"name": "r²SCAN with spin–orbit coupling, in the projected form, by second variation, summed by tetrahedra", "program": "dft", "known_error": "On 20 ferromagnetic metals in our tests, given their measured structures and orders, it had the measured easy direction for 16 and the anisotropy constant within a factor of two for 10, but another order can reverse its sign. r²SCAN has no unique form for spins that can tilt. On 60 random magnets with small cells, in the DFT code but with smearing, older PAW data and coarser k-meshes, the spin–orbit part in its multicollinear form, which we trust less, differed from the projected form's by a median of 21%, and had the other sign for 6. In the projected form, second variation came within 10% of self-consistent runs for 56 of the 58 of those that had both."}, "notes": ["The anisotropy is for 0 K, and includes the dipolar energy. We haven't tested the orbital moments against measurements.", "The remaining notes are on the crystal's structure and ground state.", "r²SCAN puts the magnetic metals Cr, Fe and Co too low in energy beside many of their compounds, so one that has been made can seem unstable, most of all where that element is among its competing phases."], "caution": "The crystal's structure or ground state is in some doubt; see the notes after the results.", "structure": {"cell": {"a": 5.171, "c": 5.542}, "sites": [["La", "2e", 0, 0.5, 0.5], ["Y", "1a", 0, 0, 0], ["Mg", "1c", 0.5, 0.5, 0], ["Fe", "1b", 0, 0, 0.5]], "relaxed_in": "r²SCAN", "starting_structure": "a calculated one from the Alexandria database"}, "values": {"anisotropy_constant_MJ_per_m3": 0.062, "anisotropy_energy_meV_per_magnetic_atom": 0.057, "easy_axis": "c", "direction_is_clear_of_the_k_point_error": true, "orbital_moments_μB": {"spins along c": {"La": -0.006, "Fe": 0.001}, "spins along a": {"La": -0.003, "Fe": 0.008}}}, "ground_state": {"method": "r²SCAN", "program": "dft", "energy_above_hull_meV_per_atom": 195, "magnetic_order": "antiferromagnetic", "kind_of_order_is_decided_in_this_method": false}, "notes_on_the_results": {"notes": ["In the calculated order, spins are parallel out to 5.17 Å, and opposed in all of the Fe–Fe pairs at 5.54 Å and in none at 7.31 Å. The real crystal's pattern can be another.", "Spin–orbit coupling is added to the collinear state by second variation. In r²SCAN the spin moments within atomic spheres are Fe ±0.46 μB.", "The easy axis is c. Spins at right angles to it, along a, cost 0.057 meV per magnetic atom more, so K = 0.062 MJ/m³, to within about 0.004 from the k-points and how they are summed.", "In meV per magnetic atom, the energy along a less that along c is made of +0.060 from spin–orbit coupling in second variation with smearing, −0.003 from removing the smearing and +0.000 from the dipolar fields between the atoms (without a sample's shape). Half the change in each element's spin–orbit energy is La +0.040, Y +0.004, Mg +0.000, Fe +0.013. That splits what two elements cause together equally between them, and would add up to the first part if second order were exact.", "Orbital moments are means over a site's atoms, projected on orthogonalised (Löwdin) atomic orbitals, in second variation, and positive where parallel to the atom's spin.", "The dipolar part is summed over the spin density of the run without spin–orbit coupling. It leaves out each atom's field on itself, taking an atom to be all the points that lie nearest to it.", "In its projected form, r²SCAN sees the spin density only along the direction that is being tested, so a tilt of the spins away from that direction has no exchange field.", "The moments in this calculation differ from the ground state's by up to 0.22 μB, so it may be in another electronic state, with another anisotropy.", "The finest k-mesh has 1,024 points. The directions' energies are summed on it by tetrahedra, which have no smearing but converge more slowly with the k-mesh. The density, the spin and orbital moments and the elements' shares have a Gaussian smearing of 0.1 eV. The PAW data and the cutoff, of 561 eV, are the defaults of the DFT code.", "The remaining notes are on the crystal's structure and ground state.", "The magnetic order is undecided, since the lowest states are too close to rank with confidence. DFT often gives a metal weak moments that the real one lacks, so this one's may not be real."]}, "run_times": {"this_property": ["r²SCAN single point (10 atoms, 128 k-points, spin-polarised): 41 s on 4 vCPUs (Intel Xeon).", "NumPy and SciPy, dipolar sum over the spin density: 8 s on 4 vCPUs (Intel Xeon).", "r²SCAN single point with force-theorem magnetic anisotropy, continued from the converged state, 2 runs (10 atoms, 128 k-points, spin-polarised): 1.8 min and 3.9 min (1,024-point k-mesh for the non-self-consistent bands) on 4 vCPUs (Intel Xeon).", "Together these used 26 vCPU-minutes."]}}